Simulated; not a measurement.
{"series": "Ions by the loss of Et from MEtCl, in the gas", "what_changes": "the central atom, M", "about": "These values are gathered from the members' own records, and the series may have further members that aren't given here. A pair of members is compared in the methods that have both. The methods disagree on it if two put it in opposite orders, each by more than any stated margin, and it's otherwise too close to tell if one is within that margin. Signs are counted likewise. A percentage is null where the mean size is within the margin. Agreement between methods doesn't show that they're right.", "quantities": [{"quantity": "the threshold at 0 K of dissociative attachment, with the electron on what is lost, in eV", "methods_and_checks": ["A threshold is the least energy that an electron has to bring for the parts at rest, with no barrier or resonance calculated, and a negative one means that the step gives out energy. Single points in PySCF, in a triple-zeta basis with diffuse functions (quadruple zeta for CCSD(T)), on ωB97X-D3(BJ) structures, with a shared spin–orbit shift and, unless the value is vertical, zero-point energy. A member may never have been made. Each ion has the lowest form that any start reached. Other isomers weren't searched for, and may lie lower. Thresholds of attachment aren't checked against measurements."], "members": [{"member": "e⁻ + MgEtCl → MgCl + C2H5⁻", "ωB97M-V": 2.73, "PBE0-D3(BJ)": 2.63, "r²SCAN-D4": 2.54, "B2GP-PLYP-D3(BJ)": 2.67, "CCSD(T)": 2.67}, {"member": "e⁻ + TiEtCl → TiCl + C2H5⁻", "note": "TiEtCl has 1 further Ti–H contact at a bonding distance (2.10 Å).", "ωB97M-V": 2.79, "PBE0-D3(BJ)": 2.85, "r²SCAN-D4": 2.86, "B2GP-PLYP-D3(BJ)": 2.87, "CCSD(T)": 2.93}, {"member": "e⁻ + ZrEtCl → ZrCl + C2H5⁻", "note": "ZrEtCl has 1 further Zr–C contact at a bonding distance (2.60 Å) and 1 further Zr–H contact at a bonding distance (2.17 Å). The singlet of ZrEtCl lies too close to its triplet to be sure of its spin. The doublet of ZrCl lies too close to its quartet to be sure of its spin.", "ωB97M-V": 3.21, "PBE0-D3(BJ)": 3.28, "r²SCAN-D4": 3.22, "B2GP-PLYP-D3(BJ)": 3.35, "CCSD(T)": 3.3}, {"member": "e⁻ + HfEtCl → HfCl + C2H5⁻", "note": "In the reference determinant of B2GP-PLYP-D3(BJ), HfCl is a mixture of spins (⟨S²⟩ is 0.90, against 0.75 for a pure doublet), which makes B2GP-PLYP-D3(BJ) less sure.", "ωB97M-V": 3.15, "PBE0-D3(BJ)": 3.24, "r²SCAN-D4": 3.33, "B2GP-PLYP-D3(BJ)": 3.29, "CCSD(T)": 3.15}, {"member": "e⁻ + TaEtCl → TaCl + C2H5⁻", "note": "TaEtCl has 2 further Ta–H contacts at a bonding distance (2.09 Å). The methods disagree on the spin of TaEtCl: the quartet is lower in PBE0-D3(BJ), by up to 0.05 eV. The relaxed TaEtCl is taken as the doublet in every method. The methods disagree on the spin of TaCl: the quintet is lower in PBE0-D3(BJ) and r²SCAN-D4, by up to 0.22 eV. The relaxed TaCl is taken as the triplet in every method. Its own record has more doubts.", "ωB97M-V": 3.41, "PBE0-D3(BJ)": 3.64, "r²SCAN-D4": 3.78, "B2GP-PLYP-D3(BJ)": 3.61, "CCSD(T)": 3.36}, {"member": "e⁻ + MoEtCl → MoCl + C2H5⁻", "note": "MoEtCl has 1 further Mo–H contact at a bonding distance (2.01 Å).", "ωB97M-V": 2.71, "PBE0-D3(BJ)": 2.84, "r²SCAN-D4": 2.81, "B2GP-PLYP-D3(BJ)": 2.87, "CCSD(T)": 2.78}, {"member": "e⁻ + ZnEtCl → ZnCl + C2H5⁻", "ωB97M-V": 3.2, "PBE0-D3(BJ)": 3.21, "r²SCAN-D4": 3.17, "B2GP-PLYP-D3(BJ)": 3.23, "CCSD(T)": 3.32}, {"member": "e⁻ + BEtCl → BCl + C2H5⁻", "ωB97M-V": 2.78, "PBE0-D3(BJ)": 3.25, "r²SCAN-D4": 3.25, "B2GP-PLYP-D3(BJ)": 3.02, "CCSD(T)": 2.7}, {"member": "e⁻ + AlEtCl → AlCl + C2H5⁻", "ωB97M-V": 1.33, "PBE0-D3(BJ)": 1.71, "r²SCAN-D4": 1.78, "B2GP-PLYP-D3(BJ)": 1.56, "CCSD(T)": 1.43}, {"member": "e⁻ + GaEtCl → GaCl + C2H5⁻", "ωB97M-V": 0.88, "PBE0-D3(BJ)": 1.11, "r²SCAN-D4": 1.13, "B2GP-PLYP-D3(BJ)": 1.02, "CCSD(T)": 0.89}, {"member": "e⁻ + InEtCl → InCl + C2H5⁻", "ωB97M-V": 0.69, "PBE0-D3(BJ)": 0.85, "r²SCAN-D4": 0.87, "B2GP-PLYP-D3(BJ)": 0.72, "CCSD(T)": 0.63}, {"member": "e⁻ + SiEtCl → SiCl + C2H5⁻", "ωB97M-V": 3.26, "PBE0-D3(BJ)": 3.23, "r²SCAN-D4": 3.12, "B2GP-PLYP-D3(BJ)": 3.22, "CCSD(T)": 3.18}, {"member": "e⁻ + GeEtCl → GeCl + C2H5⁻", "ωB97M-V": 2.78, "PBE0-D3(BJ)": 2.86, "r²SCAN-D4": 2.77, "B2GP-PLYP-D3(BJ)": 2.87, "CCSD(T)": 2.8}, {"member": "e⁻ + SnEtCl → SnCl + C2H5⁻", "ωB97M-V": 2.39, "PBE0-D3(BJ)": 2.48, "r²SCAN-D4": 2.38, "B2GP-PLYP-D3(BJ)": 2.49, "CCSD(T)": 2.42}, {"member": "e⁻ + SeEtCl → SeCl + C2H5⁻", "ωB97M-V": 2.81, "PBE0-D3(BJ)": 2.93, "r²SCAN-D4": 2.82, "B2GP-PLYP-D3(BJ)": 2.89, "CCSD(T)": 2.84}, {"member": "e⁻ + TeEtCl → TeCl + C2H5⁻", "ωB97M-V": 2.4, "PBE0-D3(BJ)": 2.53, "r²SCAN-D4": 2.41, "B2GP-PLYP-D3(BJ)": 2.49, "CCSD(T)": 2.41}], "agreement": {"margin": 0.05, "all methods": {"on_each_member's_sign": {"agree": 16, "disagree": 0}, "on_each_pair's_order": {"agree": 95, "disagree": 11, "too_close_to_tell": 14}}, "PBE0-D3(BJ) against ωB97M-V": {"on_each_member's_sign": {"agree": 16, "disagree": 0}, "on_each_pair's_order": {"agree": 98, "disagree": 0, "too_close_to_tell": 22}, "mean_difference": 0.133, "mean_absolute_difference_as_percent_of_the_mean_size": 5.9, "mean_absolute_difference_in_changes_between_members_as_percent_of_their_mean_size": 17.9}, "r²SCAN-D4 against ωB97M-V": {"on_each_member's_sign": {"agree": 16, "disagree": 0}, "on_each_pair's_order": {"agree": 98, "disagree": 4, "too_close_to_tell": 18}, "mean_difference": 0.108, "mean_absolute_difference_as_percent_of_the_mean_size": 6.1, "mean_absolute_difference_in_changes_between_members_as_percent_of_their_mean_size": 25.4}, "B2GP-PLYP-D3(BJ) against ωB97M-V": {"on_each_member's_sign": {"agree": 16, "disagree": 0}, "on_each_pair's_order": {"agree": 102, "disagree": 1, "too_close_to_tell": 17}, "mean_difference": 0.103, "mean_absolute_difference_as_percent_of_the_mean_size": 4.6, "mean_absolute_difference_in_changes_between_members_as_percent_of_their_mean_size": 11.3}, "CCSD(T) against ωB97M-V": {"on_each_member's_sign": {"agree": 16, "disagree": 0}, "on_each_pair's_order": {"agree": 102, "disagree": 2, "too_close_to_tell": 16}, "mean_difference": 0.0181, "mean_absolute_difference_as_percent_of_the_mean_size": 2.3, "mean_absolute_difference_in_changes_between_members_as_percent_of_their_mean_size": 9.5}}}, {"quantity": "the threshold at 0 K of dissociative ionisation, in eV", "methods_and_checks": ["A threshold is the least energy that an electron has to bring for the parts at rest, with no barrier or resonance calculated, and a negative one means that the step gives out energy. Single points in PySCF, in a triple-zeta basis with diffuse functions (quadruple zeta for CCSD(T)), on ωB97X-D3(BJ) structures, with a shared spin–orbit shift and, unless the value is vertical, zero-point energy. A member may never have been made. Each ion has the lowest form that any start reached. Other isomers weren't searched for, and may lie lower. The check that follows covers only the members that are marked as within it. On 16 measured thresholds of dissociative ionisation (of halomethanes, three hydrides and three carbonyls), ωB97M-V is off by a mean of 0.25 eV (2.1%), which passes the limit of 3% that was set beforehand, as do its trends."], "members": [{"member": "e⁻ + MgEtCl → MgCl⁺ + C2H5 + 2 e⁻", "ωB97M-V": 10.11, "PBE0-D3(BJ)": 10.07, "r²SCAN-D4": 9.89, "B2GP-PLYP-D3(BJ)": 10.09, "CCSD(T)": 10.15}, {"member": "e⁻ + TiEtCl → TiCl⁺ + C2H5 + 2 e⁻", "note": "TiEtCl has 1 further Ti–H contact at a bonding distance (2.10 Å).", "ωB97M-V": 9.46, "PBE0-D3(BJ)": 9.52, "r²SCAN-D4": 9.6, "B2GP-PLYP-D3(BJ)": 9.49, "CCSD(T)": 9.7}, {"member": "e⁻ + ZrEtCl → ZrCl⁺ + C2H5 + 2 e⁻", "note": "ZrEtCl has 1 further Zr–C contact at a bonding distance (2.60 Å) and 1 further Zr–H contact at a bonding distance (2.17 Å). The singlet of ZrEtCl lies too close to its triplet to be sure of its spin.", "ωB97M-V": 9.48, "PBE0-D3(BJ)": 9.52, "r²SCAN-D4": 9.44, "B2GP-PLYP-D3(BJ)": 9.47, "CCSD(T)": 9.56}, {"member": "e⁻ + HfEtCl → HfCl⁺ + C2H5 + 2 e⁻", "note": "In ωB97M-V, HfCl⁺ is a mixture of spins (⟨S²⟩ is 0.39, against 0.00 for a pure singlet), and no energy is corrected for that.", "ωB97M-V": 9.89, "PBE0-D3(BJ)": 9.77, "r²SCAN-D4": 9.72, "B2GP-PLYP-D3(BJ)": 9.92, "CCSD(T)": 10.0}, {"member": "e⁻ + TaEtCl → TaCl⁺ + C2H5 + 2 e⁻", "note": "TaEtCl has 2 further Ta–H contacts at a bonding distance (2.09 Å). The methods disagree on the spin of TaEtCl: the quartet is lower in PBE0-D3(BJ), by up to 0.05 eV. The relaxed TaEtCl is taken as the doublet in every method. In the reference determinant of CCSD(T), TaEtCl is a mixture of spins (⟨S²⟩ is 1.05, against 0.75 for a pure doublet), which makes CCSD(T) less sure.", "ωB97M-V": 10.78, "PBE0-D3(BJ)": 10.52, "r²SCAN-D4": 10.5, "B2GP-PLYP-D3(BJ)": 10.69, "CCSD(T)": 10.69}, {"member": "e⁻ + MoEtCl → MoCl⁺ + C2H5 + 2 e⁻", "note": "MoEtCl has 1 further Mo–H contact at a bonding distance (2.01 Å).", "ωB97M-V": 10.46, "PBE0-D3(BJ)": 10.59, "r²SCAN-D4": 10.68, "B2GP-PLYP-D3(BJ)": 10.56, "CCSD(T)": 10.7}, {"member": "e⁻ + ZnEtCl → ZnCl⁺ + C2H5 + 2 e⁻", "ωB97M-V": 11.83, "PBE0-D3(BJ)": 11.79, "r²SCAN-D4": 11.86, "B2GP-PLYP-D3(BJ)": 11.81, "CCSD(T)": 11.96}, {"member": "e⁻ + BEtCl → BCl⁺ + C2H5 + 2 e⁻", "ωB97M-V": 12.47, "PBE0-D3(BJ)": 12.56, "r²SCAN-D4": 12.36, "B2GP-PLYP-D3(BJ)": 12.42, "CCSD(T)": 12.47}, {"member": "e⁻ + AlEtCl → AlCl⁺ + C2H5 + 2 e⁻", "ωB97M-V": 10.38, "PBE0-D3(BJ)": 10.45, "r²SCAN-D4": 10.31, "B2GP-PLYP-D3(BJ)": 10.36, "CCSD(T)": 10.45}, {"member": "e⁻ + GaEtCl → GaCl⁺ + C2H5 + 2 e⁻", "ωB97M-V": 10.56, "PBE0-D3(BJ)": 10.53, "r²SCAN-D4": 10.52, "B2GP-PLYP-D3(BJ)": 10.52, "CCSD(T)": 10.61}, {"member": "e⁻ + SiEtCl → SiCl⁺ + C2H5 + 2 e⁻", "ωB97M-V": 10.13, "PBE0-D3(BJ)": 10.29, "r²SCAN-D4": 10.16, "B2GP-PLYP-D3(BJ)": 10.16, "CCSD(T)": 10.26}, {"member": "e⁻ + GeEtCl → GeCl⁺ + C2H5 + 2 e⁻", "ωB97M-V": 9.84, "PBE0-D3(BJ)": 9.89, "r²SCAN-D4": 9.81, "B2GP-PLYP-D3(BJ)": 9.87, "CCSD(T)": 9.95}, {"member": "e⁻ + SnEtCl → SnCl⁺ + C2H5 + 2 e⁻", "ωB97M-V": 9.31, "PBE0-D3(BJ)": 9.28, "r²SCAN-D4": 9.18, "B2GP-PLYP-D3(BJ)": 9.28, "CCSD(T)": 9.36}, {"member": "e⁻ + SeEtCl → SeCl⁺ + C2H5 + 2 e⁻", "ωB97M-V": 11.9, "PBE0-D3(BJ)": 11.82, "r²SCAN-D4": 11.62, "B2GP-PLYP-D3(BJ)": 11.82, "CCSD(T)": 11.94}, {"member": "e⁻ + TeEtCl → TeCl⁺ + C2H5 + 2 e⁻", "ωB97M-V": 11.04, "PBE0-D3(BJ)": 10.98, "r²SCAN-D4": 10.75, "B2GP-PLYP-D3(BJ)": 10.96, "CCSD(T)": 11.03}], "agreement": {"margin": 0.05, "all methods": {"on_each_member's_sign": {"agree": 15, "disagree": 0}, "on_each_pair's_order": {"agree": 98, "disagree": 3, "too_close_to_tell": 4}}, "PBE0-D3(BJ) against ωB97M-V": {"on_each_member's_sign": {"agree": 15, "disagree": 0}, "on_each_pair's_order": {"agree": 98, "disagree": 2, "too_close_to_tell": 5}, "mean_difference": -0.004, "mean_absolute_difference_as_percent_of_the_mean_size": 0.8, "mean_absolute_difference_in_changes_between_members_as_percent_of_their_mean_size": 11.1}, "r²SCAN-D4 against ωB97M-V": {"on_each_member's_sign": {"agree": 15, "disagree": 0}, "on_each_pair's_order": {"agree": 98, "disagree": 3, "too_close_to_tell": 4}, "mean_difference": -0.0827, "mean_absolute_difference_as_percent_of_the_mean_size": 1.3, "mean_absolute_difference_in_changes_between_members_as_percent_of_their_mean_size": 16.3}, "B2GP-PLYP-D3(BJ) against ωB97M-V": {"on_each_member's_sign": {"agree": 15, "disagree": 0}, "on_each_pair's_order": {"agree": 100, "disagree": 0, "too_close_to_tell": 5}, "mean_difference": -0.0147, "mean_absolute_difference_as_percent_of_the_mean_size": 0.4, "mean_absolute_difference_in_changes_between_members_as_percent_of_their_mean_size": 5.4}, "CCSD(T) against ωB97M-V": {"on_each_member's_sign": {"agree": 15, "disagree": 0}, "on_each_pair's_order": {"agree": 99, "disagree": 1, "too_close_to_tell": 5}, "mean_difference": 0.0793, "mean_absolute_difference_as_percent_of_the_mean_size": 0.9, "mean_absolute_difference_in_changes_between_members_as_percent_of_their_mean_size": 9.1}}}, {"quantity": "the threshold at 0 K of dissociative attachment, with the electron on what remains, in eV", "methods_and_checks": ["A threshold is the least energy that an electron has to bring for the parts at rest, with no barrier or resonance calculated, and a negative one means that the step gives out energy. Single points in PySCF, in a triple-zeta basis with diffuse functions (quadruple zeta for CCSD(T)), on ωB97X-D3(BJ) structures, with a shared spin–orbit shift and, unless the value is vertical, zero-point energy. A member may never have been made. Each ion has the lowest form that any start reached. Other isomers weren't searched for, and may lie lower. Thresholds of attachment aren't checked against measurements."], "members": [{"member": "e⁻ + MgEtCl → MgCl⁻ + C2H5", "ωB97M-V": 0.87, "PBE0-D3(BJ)": 0.73, "r²SCAN-D4": 0.71, "B2GP-PLYP-D3(BJ)": 0.85, "CCSD(T)": 0.86}, {"member": "e⁻ + TiEtCl → TiCl⁻ + C2H5", "note": "TiEtCl has 1 further Ti–H contact at a bonding distance (2.10 Å).", "ωB97M-V": 1.38, "PBE0-D3(BJ)": 1.48, "r²SCAN-D4": 1.54, "B2GP-PLYP-D3(BJ)": 1.4, "CCSD(T)": 1.41}, {"member": "e⁻ + ZrEtCl → ZrCl⁻ + C2H5", "note": "ZrEtCl has 1 further Zr–C contact at a bonding distance (2.60 Å) and 1 further Zr–H contact at a bonding distance (2.17 Å). The singlet of ZrEtCl lies too close to its triplet to be sure of its spin. In the reference determinant of B2GP-PLYP-D3(BJ), ZrCl⁻ is a mixture of spins (⟨S²⟩ is 2.22, against 2.00 for a pure triplet), which makes B2GP-PLYP-D3(BJ) less sure.", "ωB97M-V": 1.83, "PBE0-D3(BJ)": 1.95, "r²SCAN-D4": 1.88, "B2GP-PLYP-D3(BJ)": 1.94, "CCSD(T)": 1.78}, {"member": "e⁻ + HfEtCl → HfCl⁻ + C2H5", "ωB97M-V": 2.58, "PBE0-D3(BJ)": 2.34, "r²SCAN-D4": 2.3, "B2GP-PLYP-D3(BJ)": 2.59, "CCSD(T)": 2.55}, {"member": "e⁻ + TaEtCl → TaCl⁻ + C2H5", "note": "TaEtCl has 2 further Ta–H contacts at a bonding distance (2.09 Å). The methods disagree on the spin of TaEtCl: the quartet is lower in PBE0-D3(BJ), by up to 0.05 eV. The relaxed TaEtCl is taken as the doublet in every method. In the reference determinant of CCSD(T), TaEtCl is a mixture of spins (⟨S²⟩ is 1.05, against 0.75 for a pure doublet), which makes CCSD(T) less sure.", "ωB97M-V": 2.05, "PBE0-D3(BJ)": 2.02, "r²SCAN-D4": 2.07, "B2GP-PLYP-D3(BJ)": 2.11, "CCSD(T)": 1.99}, {"member": "e⁻ + MoEtCl → MoCl⁻ + C2H5", "note": "MoEtCl has 1 further Mo–H contact at a bonding distance (2.01 Å). The quintet of MoCl⁻ lies too close to its septet to be sure of its spin.", "ωB97M-V": 1.34, "PBE0-D3(BJ)": 1.31, "r²SCAN-D4": 1.2, "B2GP-PLYP-D3(BJ)": 1.45, "CCSD(T)": 1.33}, {"member": "e⁻ + ZnEtCl → ZnCl⁻ + C2H5", "ωB97M-V": 0.8, "PBE0-D3(BJ)": 0.76, "r²SCAN-D4": 0.68, "B2GP-PLYP-D3(BJ)": 0.79, "CCSD(T)": 0.94}, {"member": "e⁻ + BEtCl → BCl⁻ + C2H5", "ωB97M-V": 2.66, "PBE0-D3(BJ)": 2.74, "r²SCAN-D4": 2.61, "B2GP-PLYP-D3(BJ)": 2.75, "CCSD(T)": 2.6}, {"member": "e⁻ + AlEtCl → AlCl⁻ + C2H5", "ωB97M-V": 1.08, "PBE0-D3(BJ)": 1.05, "r²SCAN-D4": 1.02, "B2GP-PLYP-D3(BJ)": 1.13, "CCSD(T)": 1.06}, {"member": "e⁻ + GaEtCl → GaCl⁻ + C2H5", "ωB97M-V": 0.47, "PBE0-D3(BJ)": 0.45, "r²SCAN-D4": 0.36, "B2GP-PLYP-D3(BJ)": 0.51, "CCSD(T)": 0.48}, {"member": "e⁻ + SiEtCl → SiCl⁻ + C2H5", "ωB97M-V": 1.9, "PBE0-D3(BJ)": 1.54, "r²SCAN-D4": 1.32, "B2GP-PLYP-D3(BJ)": 1.72, "CCSD(T)": 1.73}, {"member": "e⁻ + GeEtCl → GeCl⁻ + C2H5", "ωB97M-V": 1.31, "PBE0-D3(BJ)": 1.14, "r²SCAN-D4": 0.93, "B2GP-PLYP-D3(BJ)": 1.29, "CCSD(T)": 1.28}, {"member": "e⁻ + SnEtCl → SnCl⁻ + C2H5", "ωB97M-V": 0.85, "PBE0-D3(BJ)": 0.71, "r²SCAN-D4": 0.49, "B2GP-PLYP-D3(BJ)": 0.85, "CCSD(T)": 0.83}, {"member": "e⁻ + SeEtCl → SeCl⁻ + C2H5", "ωB97M-V": 0.17, "PBE0-D3(BJ)": 0.2, "r²SCAN-D4": 0.05, "B2GP-PLYP-D3(BJ)": 0.17, "CCSD(T)": 0.17}, {"member": "e⁻ + TeEtCl → TeCl⁻ + C2H5", "ωB97M-V": -0.15, "PBE0-D3(BJ)": -0.12, "r²SCAN-D4": -0.27, "B2GP-PLYP-D3(BJ)": -0.12, "CCSD(T)": -0.14}], "agreement": {"margin": 0.05, "all methods": {"on_each_member's_sign": {"agree": 14, "disagree": 0, "too_close_to_tell": 1}, "on_each_pair's_order": {"agree": 96, "disagree": 5, "too_close_to_tell": 4}}, "PBE0-D3(BJ) against ωB97M-V": {"on_each_member's_sign": {"agree": 15, "disagree": 0}, "on_each_pair's_order": {"agree": 99, "disagree": 1, "too_close_to_tell": 5}, "mean_difference": -0.056, "mean_absolute_difference_as_percent_of_the_mean_size": 8.0, "mean_absolute_difference_in_changes_between_members_as_percent_of_their_mean_size": 15.6}, "r²SCAN-D4 against ωB97M-V": {"on_each_member's_sign": {"agree": 14, "disagree": 0, "too_close_to_tell": 1}, "on_each_pair's_order": {"agree": 97, "disagree": 3, "too_close_to_tell": 5}, "mean_difference": -0.15, "mean_absolute_difference_as_percent_of_the_mean_size": 13.9, "mean_absolute_difference_in_changes_between_members_as_percent_of_their_mean_size": 21.6}, "B2GP-PLYP-D3(BJ) against ωB97M-V": {"on_each_member's_sign": {"agree": 15, "disagree": 0}, "on_each_pair's_order": {"agree": 100, "disagree": 1, "too_close_to_tell": 4}, "mean_difference": 0.0193, "mean_absolute_difference_as_percent_of_the_mean_size": 3.9, "mean_absolute_difference_in_changes_between_members_as_percent_of_their_mean_size": 7.7}, "CCSD(T) against ωB97M-V": {"on_each_member's_sign": {"agree": 15, "disagree": 0}, "on_each_pair's_order": {"agree": 98, "disagree": 1, "too_close_to_tell": 6}, "mean_difference": -0.018, "mean_absolute_difference_as_percent_of_the_mean_size": 3.3, "mean_absolute_difference_in_changes_between_members_as_percent_of_their_mean_size": 6.8}}}]}